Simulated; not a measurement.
{"formula": "Ca4CrCo2C5", "space_group": "C2/m", "property": "Bader charges", "method": {"name": "r²SCAN, with Bader's analysis of the density", "program": "our DFT code", "known_error": "In our tests on over 100 crystals, our DFT code's and VASP's mean charges of an element differed by 0.01 e in the median, and by about 0.3 e at most, in perchlorates, where our DFT code's match a calculation with all the electrons."}, "notes": ["Sites are numbered by element in the order of the structure's list, and are given only where an element's atoms differ by 0.05 e or more.", "A Bader charge is not an oxidation state: in a salt it's usually smaller, and in an alloy it also counts how the atoms share the space.", "Our own script averages the atoms' charges, and gives any maximum of the density on a bond between two like atoms of a non-metal or metalloid to those atoms.", "Electrons between the atoms, as in an electride, count as an atom's unless the density has a maximum there.", "The remaining notes are on the crystal's structure and ground state.", "r²SCAN puts the magnetic metals Cr, Fe and Co too low in energy beside many of their compounds, so one that has been made can seem unstable, most of all where that element is among its competing phases.", "r²SCAN can give a metal moments that are too large, or that the real one lacks, and can choose the wrong order."], "caution": "The crystal's structure or ground state is in some doubt; see the notes after the results.", "structure": {"cell": {"a": 11.077, "b": 3.885, "c": 9.767, "beta": 112.49}, "sites": [["Ca", "4i", 0.1017, 0, 0.3984], ["Ca", "4i", 0.2482, 0, 0.8322], ["Cr", "2a", 0, 0, 0], ["Co", "4i", 0.4592, 0, 0.1619], ["C", "2b", 0, 0.5, 0], ["C", "4i", 0.3271, 0, 0.3884], ["C", "4i", 0.3979, 0, 0.3087]], "relaxed_in": "r²SCAN", "starting_structure": "a calculated one, made by putting other elements into a structure from the Materials Project or the Crystallography Open Database and relaxing it with the learned potential PET-OMat"}, "values": {"mean_charges_e": {"Ca": 1.43, "Cr": 0.55, "Co": -0.39, "C": -1.1}, "charges_of_unlike_sites_e": {"C1": -1.62, "C2": -0.92, "C3": -1.02}, "mean_basin_volumes_Å3": {"Ca": 14.0, "Cr": 18.4, "Co": 20.5, "C": 15.7}}, "ground_state": {"method": "r²SCAN", "program": "our DFT code", "energy_above_hull_meV_per_atom": 108, "magnetic_order": "antiferromagnetic", "kind_of_order_is_decided_in_this_method": false}, "notes_on_the_results": {"notes": ["The remaining notes are on the crystal's structure and ground state.", "The magnetic order is undecided, since the lowest states are too close to rank with confidence."]}, "run_times": {"this_property": ["Our DFT code, r²SCAN single point with Bader charges (24 atoms, 300 k-points, spin-polarised): 2.8 min on 16 vCPUs (AMD EPYC)."]}}